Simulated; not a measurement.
{"material": "amorphous SiO₂/largely crystalline HfO₂ with an oxide layer of 75% Dy and 25% Gd", "family": "dipole layers between amorphous silica and largely crystalline hafnia", "design": {"dopant": "Gd", "codopant": "Dy", "share": 75}, "added_cations_1e14_per_cm2": {"Dy": 5.44, "Gd": 1.81}, "method": "Learned potentials made this structure. NEP89 quenched the two films, and PET-MAD relaxed them, and then, with every mass set to 25 u, melted the middle of the stack at 5000 K, held it at 3200 K for 4.5 ps, cooled it to 1400 K in 9 ps and then to 100 K, and relaxed it. r²SCAN in VASP at 420 eV (PAW, Γ point, dipole correction) then relaxed it for up to 12 steps, towards 0.12 eV/Å. Atoms tagged 0 stayed where the potentials put them, and those tagged 2 moved as one body. A threshold shift is the vacuum step of a blank, which is the same stack with a layer of HfO₂, less this stack's. The learned potential is poor for open 4f shells, so it melted Y in place of Dy, and only the DFT relaxation tells the two apart. There Dy is trivalent, with its 4f electrons held in the core, so their levels are left out of the gap. The learned potential is poor for open 4f shells, so it melted Y in place of Gd, and only the DFT relaxation tells the two apart. There Gd is trivalent, with its 4f electrons held in the core, so their levels are left out of the gap. Our DFT code has no PAW file of Eu, Gd or Yb with 4f in the core, so VASP calculated these cells. The undoped ones are our DFT code's.", "check_against_measurements": "This method missed its check: for six elements, differences between mean shifts were 0.32 V off, where 0.25 was allowed and predicting no change gives 0.44. That supports a large change's direction, and not its size. The other quantities are unchecked. Measured with Dy alone, in other stacks: about −0.25 V from a 1 nm cap, of which an unknown share reached the interface (Van Elshocht et al., Journal of Vacuum Science and Technology B 27, 209, 2009). Measured with Gd alone, in other stacks: about −0.35 V from a cap of unknown dose, though +0.11 V without the gate's silicon overlayer (Caraveo-Frescas et al., Applied Physics Letters, 2012).", "limits": "There is no silicon channel, gate metal or fixed charge, and the layer was put at the interface by hand. The potentials have no explicit long-range electrostatics. PET-MAD's energies favour large dipoles more than r²SCAN's do, so it probably exaggerates differences between layers. The slab's free faces can set its gap. The melt's height is fixed by an assumed volume for each oxide, which the added thickness mostly repeats.", "note": "This is one small glass. Its step scatters from glass to glass by 0.6 to 1.2 V, depending on the layer, so only the mean of many is a prediction. A state's shares are of its weight inside VASP's PAW spheres, and another division would give other shares.", "caution": "Some of these results are doubtful; see the notes after them.", "zero_of_the_shifts": "The blank only adds HfO₂ to HfO₂, which should shift nothing, yet its vacuum step lies 0.26 ± 0.05 V from that of the stack with no layer, for an unknown cause. So the zero of these shifts is unsure by about that much, and those from the blank were mostly more negative than the measured ones.", "threshold_shift_of_all_cells_V": {"mean": -0.451, "standard_error": 0.075, "cells": 128, "mean_from_the_stack_with_no_layer": -0.186}, "r2SCAN": {"vacuum_step_hafnia_less_silica_eV": -3.252, "slab_gap_eV": 3.349, "highest_filled_state_shares": {"O": 0.96, "Si": 0.01, "Hf": 0.0, "Dy": 0.02, "Gd": 0.0}, "lowest_empty_state_shares": {"O": 0.14, "Si": 0.0, "Hf": 0.86, "Dy": 0.0, "Gd": 0.0}, "threshold_shift_V": 1.607, "largest_force_left_eV_per_angstrom": 0.407, "dopants": {"Dy": {"effective_coordination_number": 5.35, "oxygen_bond_angstrom": 2.261, "share_of_its_oxygens_on_Si": 0.52, "share_of_its_oxygens_on_Hf": 0.61}, "Gd": {"effective_coordination_number": 5.84, "oxygen_bond_angstrom": 2.318, "share_of_its_oxygens_on_Si": 0.31, "share_of_its_oxygens_on_Hf": 0.85}}, "Si_O_Si_bridges": 41, "oxygens_on_one_Si": 14, "O_O_bonds": 0}, "structure_from_the_learned_potentials": {"cell_angstrom": [10.5, 10.5, 29.0], "elements": "O O O O O O Si Si Si O O O Si O Si Si Si Si O O O O O Si O O O Si O O Si O O O Si O O O Si O O Si O O O O O Si Si O Si O O O O O Si O O Si O Si O Si Si Si O O Si O O O O Hf Hf O Hf Hf O O Hf O O O Hf O O O O O O O Hf O Hf O O O O O Hf Hf O O O Hf Hf Hf O Hf O Hf O O O Hf O Hf O O O O O Hf O O O O O Hf O O Hf O Hf O O O Hf O O Hf Hf O O Dy Dy O Dy Dy O O Dy Dy O O O O O Gd O O Gd O", "tags": "11001100000011010001100001110101101101101100000100001011100001010101011112222112122221212122212121222122211211112112121221211112221211111111221211111111111111111111", "positions_angstrom": [[3.378, 4.083, 13.187], [3.542, 5.216, 10.627], [2.245, 6.961, 5.841], [9.739, 0.756, 5.054], [0.578, 1.351, 10.882], [7.188, 10.117, 9.889], [4.377, 3.445, 6.622], [8.325, 4.834, 6.403], [2.793, 5.748, 6.769], [3.972, 4.904, 5.99], [1.731, 2.239, 8.693], [9.006, 8.667, 5.382], [5.651, 0.262, 14.985], [5.811, 9.153, 15.194], [6.05, 4.673, 8.631], [7.661, 0.065, 11.369], [5.438, 9.182, 6.459], [8.047, 7.608, 6.179], [8.058, 1.578, 6.825], [2.752, 2.814, 11.061], [3.797, 7.777, 10.514], [2.16, 9.079, 7.592], [0.265, 2.458, 6.631], [9.608, 6.411, 8.414], [4.755, 3.789, 8.183], [6.933, 3.687, 9.558], [0.25, 3.797, 10.298], [0.336, 10.27, 11.103], [3.973, 8.956, 5.783], [8.251, 4.121, 11.628], [6.451, 1.424, 6.703], [7.364, 1.694, 11.434], [9.03, 9.389, 16.365], [10.213, 9.863, 7.262], [9.666, 4.791, 11.017], [9.27, 10.192, 11.662], [1.187, 9.284, 5.184], [5.589, 6.052, 9.314], [3.032, 5.191, 14.345], [9.506, 5.06, 7.515], [9.325, 5.968, 9.935], [3.819, 3.932, 11.56], [5.422, 9.258, 8.102], [1.712, 4.614, 7.241], [3.032, 2.526, 6.509], [6.487, 8.022, 6.052], [5.645, 2.652, 5.991], [4.015, 6.477, 9.625], [9.346, 2.083, 5.965], [3.34, 6.514, 8.082], [2.411, 8.58, 6.056], [6.914, 4.845, 7.25], [1.846, 7.415, 16.227], [8.411, 7.38, 7.788], [0.44, 9.489, 9.69], [1.498, 9.707, 12.039], [1.344, 2.589, 10.235], [0.404, 7.352, 8.185], [8.251, 6.157, 5.466], [1.647, 2.975, 7.263], [6.047, 0.08, 5.899], [1.673, 7.651, 14.533], [5.942, 1.275, 8.236], [6.973, 3.222, 11.098], [10.173, 9.781, 5.641], [5.723, 10.443, 9.193], [8.738, 3.546, 5.481], [4.622, 0.09, 10.343], [0.667, 8.96, 8.205], [7.327, 1.531, 18.054], [3.949, 6.791, 18.026], [4.34, 6.15, 14.55], [6.911, 9.748, 12.536], [2.079, 4.5, 22.413], [9.076, 4.494, 22.419], [0.327, 0.359, 22.122], [0.332, 7.084, 23.515], [7.142, 8.262, 19.858], [5.44, 9.552, 20.259], [7.33, 5.609, 22.134], [6.304, 5.477, 14.915], [7.33, 0.36, 22.128], [5.582, 5.94, 23.946], [0.312, 3.08, 21.93], [3.828, 1.831, 23.514], [7.975, 4.281, 14.98], [2.077, 0.691, 23.932], [4.101, 4.229, 18.246], [5.576, 3.128, 23.899], [2.151, 9.519, 20.229], [2.087, 8.384, 23.878], [3.846, 8.333, 21.926], [0.323, 1.832, 23.514], [0.21, 4.153, 18.136], [3.837, 7.086, 23.514], [3.574, 1.403, 18.81], [9.083, 8.381, 23.891], [7.045, 9.489, 18.319], [2.083, 5.944, 23.938], [2.071, 3.13, 23.88], [5.582, 9.746, 22.41], [0.581, 8.217, 19.878], [9.079, 0.686, 23.939], [3.832, 0.36, 22.12], [5.587, 8.382, 23.889], [7.386, 2.871, 19.752], [5.533, 0.365, 18.497], [5.582, 4.495, 22.422], [5.463, 7.016, 20.012], [4.013, 3.038, 19.846], [2.095, 3.872, 20.149], [5.663, 5.634, 18.515], [5.574, 0.685, 23.937], [9.015, 1.743, 20.012], [5.697, 4.296, 20.26], [7.326, 1.832, 23.521], [3.909, 9.407, 18.004], [9.078, 9.745, 22.412], [2.225, 0.942, 16.24], [9.085, 5.938, 23.943], [3.836, 3.081, 21.933], [10.348, 6.898, 18.552], [3.834, 5.608, 22.129], [2.151, 0.252, 17.992], [4.503, 0.746, 13.971], [5.701, 1.758, 19.985], [9.428, 6.17, 16.371], [9.07, 3.129, 23.897], [7.324, 3.079, 21.936], [2.08, 9.75, 22.406], [9.102, 9.165, 20.152], [0.329, 5.606, 22.128], [3.78, 8.129, 19.705], [7.193, 0.791, 14.836], [0.193, 2.966, 19.792], [9.053, 4.332, 20.185], [0.6, 9.295, 18.094], [6.072, 6.36, 16.622], [10.321, 7.96, 16.661], [5.409, 3.655, 15.371], [0.326, 8.331, 21.929], [7.335, 7.086, 23.521], [9.044, 5.342, 18.177], [7.336, 8.33, 21.931], [5.437, 3.57, 11.679], [9.072, 0.126, 18.373], [7.943, 9.084, 14.284], [7.319, 4.137, 18.035], [3.639, 9.454, 11.87], [9.449, 5.712, 14.148], [2.124, 6.915, 19.823], [1.781, 6.145, 13.913], [4.235, 7.923, 16.09], [3.586, 2.318, 15.26], [0.645, 1.372, 18.699], [0.053, 7.959, 14.524], [5.206, 1.002, 16.454], [10.324, 5.425, 12.303], [7.587, 6.867, 14.079], [7.107, 2.61, 16.086], [7.636, 6.594, 18.913], [2.588, 4.4, 15.694], [2.195, 5.358, 17.973], [2.931, 8.562, 14.2]]}, "structure_after_r2SCAN": {"cell_angstrom": [10.5, 10.5, 29.0], "elements": "O O O O O O Si Si Si O O O Si O Si Si Si Si O O O O O Si O O O Si O O Si O O O Si O O O Si O O Si O O O O O Si Si O Si O O O O O Si O O Si O Si O Si Si Si O O Si O O O O Hf Hf O Hf Hf O O Hf O O O Hf O O O O O O O Hf O Hf O O O O O Hf Hf O O O Hf Hf Hf O Hf O Hf O O O Hf O Hf O O O O O Hf O O O O O Hf O O Hf O Hf O O O Hf O O Hf Hf O O Dy Dy O Dy Dy O O Dy Dy O O O O O Gd O O Gd O", "tags": "11001100000011010001100001110101101101101100000100001011100001010101011112222112122221212122212121222122211211112112121221211112221211111111221211111111111111111111", "positions_angstrom": [[3.539, 4.301, 13.081], [3.543, 5.272, 10.553], [2.245, 6.961, 5.841], [9.739, 0.756, 5.054], [0.712, 1.291, 10.954], [7.252, 10.121, 9.826], [4.377, 3.445, 6.622], [8.325, 4.834, 6.403], [2.793, 5.748, 6.769], [3.972, 4.904, 5.99], [1.731, 2.239, 8.693], [9.006, 8.667, 5.382], [6.073, 0.654, 14.676], [6.241, 9.578, 15.057], [6.05, 4.673, 8.631], [7.688, 0.138, 11.284], [5.438, 9.182, 6.459], [8.047, 7.608, 6.179], [8.058, 1.578, 6.825], [2.722, 2.901, 11.065], [3.882, 7.826, 10.452], [2.16, 9.079, 7.592], [0.265, 2.458, 6.631], [9.608, 6.411, 8.414], [4.755, 3.789, 8.183], [6.999, 3.707, 9.502], [0.13, 3.664, 10.206], [0.394, 10.223, 11.125], [3.973, 8.956, 5.783], [8.24, 4.209, 11.625], [6.451, 1.424, 6.703], [7.477, 1.758, 11.33], [9.459, 9.82, 16.117], [10.213, 9.863, 7.262], [9.693, 4.752, 10.986], [9.301, 10.205, 11.712], [1.187, 9.284, 5.184], [5.622, 6.061, 9.313], [3.36, 5.578, 14.098], [9.506, 5.06, 7.515], [9.364, 5.973, 9.947], [3.86, 3.99, 11.453], [5.422, 9.258, 8.102], [1.712, 4.614, 7.241], [3.032, 2.526, 6.509], [6.487, 8.022, 6.052], [5.645, 2.652, 5.991], [4.053, 6.512, 9.572], [9.346, 2.083, 5.965], [3.34, 6.514, 8.082], [2.411, 8.58, 6.056], [6.914, 4.845, 7.25], [2.238, 7.801, 15.965], [8.411, 7.38, 7.788], [0.421, 9.488, 9.694], [1.525, 9.573, 12.051], [1.338, 2.576, 10.225], [0.404, 7.352, 8.185], [8.251, 6.157, 5.466], [1.647, 2.975, 7.263], [6.047, 0.08, 5.899], [2.035, 8.063, 14.279], [5.942, 1.275, 8.236], [7.017, 3.272, 11.04], [10.173, 9.781, 5.641], [5.766, 10.448, 9.157], [8.738, 3.546, 5.481], [4.698, 0.197, 10.315], [0.667, 8.96, 8.205], [7.812, 2.016, 17.744], [4.434, 7.271, 17.744], [4.708, 6.504, 14.156], [6.921, 9.904, 12.483], [2.572, 4.983, 22.059], [9.569, 4.977, 22.065], [0.82, 0.842, 21.767], [0.825, 7.567, 23.16], [7.62, 8.75, 19.511], [5.928, 10.044, 19.932], [7.823, 6.092, 21.78], [6.704, 5.894, 14.533], [7.823, 0.843, 21.774], [6.074, 6.423, 23.591], [0.804, 3.563, 21.576], [4.321, 2.314, 23.16], [8.401, 4.791, 14.75], [2.57, 1.174, 23.577], [4.618, 4.699, 17.915], [6.069, 3.611, 23.544], [2.644, 10.023, 19.906], [2.58, 8.867, 23.523], [4.339, 8.816, 21.572], [0.816, 2.315, 23.159], [0.64, 4.589, 17.812], [4.33, 7.569, 23.16], [4.059, 1.894, 18.463], [9.576, 8.864, 23.537], [7.52, 9.99, 18.008], [2.576, 6.427, 23.583], [2.564, 3.613, 23.526], [6.075, 10.228, 22.056], [1.074, 8.712, 19.547], [9.572, 1.169, 23.585], [4.325, 0.843, 21.765], [6.08, 8.865, 23.535], [7.857, 3.354, 19.417], [6.013, 0.851, 18.157], [6.075, 4.978, 22.068], [5.955, 7.518, 19.68], [4.499, 3.518, 19.494], [2.58, 4.355, 19.81], [6.143, 6.119, 18.184], [6.067, 1.168, 23.583], [9.495, 2.25, 19.677], [6.178, 4.788, 19.937], [7.819, 2.315, 23.167], [4.382, 9.881, 17.687], [9.571, 10.228, 22.058], [2.625, 1.394, 15.962], [9.578, 6.421, 23.589], [4.329, 3.564, 21.579], [10.771, 7.36, 18.316], [4.327, 6.091, 21.775], [2.639, 0.703, 17.706], [4.869, 1.168, 13.755], [6.176, 2.255, 19.635], [9.887, 6.603, 16.128], [9.563, 3.612, 23.543], [7.817, 3.562, 21.582], [2.573, 10.232, 22.052], [9.583, 9.673, 19.828], [0.822, 6.089, 21.774], [4.273, 8.616, 19.375], [7.616, 1.177, 14.466], [0.677, 3.434, 19.454], [9.533, 4.822, 19.879], [1.092, 9.749, 17.77], [6.446, 6.754, 16.249], [10.737, 8.402, 16.418], [5.847, 4.077, 15.003], [0.819, 8.814, 21.574], [7.828, 7.568, 23.166], [9.497, 5.797, 17.894], [7.829, 8.813, 21.577], [5.459, 3.583, 11.557], [9.554, 0.614, 18.051], [8.365, 9.455, 14.013], [7.78, 4.624, 17.743], [3.723, 9.491, 11.717], [9.878, 6.165, 13.924], [2.606, 7.442, 19.502], [2.121, 6.557, 13.631], [4.678, 8.315, 15.786], [4.01, 2.738, 14.988], [1.143, 1.824, 18.422], [0.424, 8.386, 14.306], [5.691, 1.467, 16.156], [10.537, 5.295, 12.21], [8.007, 7.274, 13.759], [7.576, 3.024, 15.709], [8.082, 7.101, 18.538], [2.988, 4.894, 15.518], [2.647, 5.819, 17.654], [3.334, 8.945, 13.991]]}, "notes_on_the_results": {"known_limit": "Where our DFT code holds a lanthanide's 4f shell in the core, it uses pslibrary's PAW files with an added f projector. That projector was set by agreement with VASP, so a repeat in VASP isn't wholly independent. "}, "run_times": ["melt and quench of 2 cells with the learned potential PET-MAD, 64 runs (164 atoms): 3,601 to 6,739 s each on 4 vCPUs (AMD EPYC).", "r²SCAN relaxation in VASP, 128 runs (164 atoms): 1,107 to 6,938 s each on 16 vCPUs (AMD EPYC, Intel Xeon).", "HSE06 single point in VASP, 4 runs (164 atoms): 1,391 to 2,169 s each on 16 vCPUs (AMD EPYC, Intel Xeon)."]}